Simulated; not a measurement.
{"formula": "K3YbV2O8", "space_group": "P-3m1", "property": "electric field gradients and quadrupole couplings", "method": {"name": "r²SCAN", "program": "dft", "known_error": "In our tests on 74 crystals, none a known magnet or with a U, 83 quadrupole couplings lay typically 10% from the measured ones, but small ones can be far off, and in four salts with nearly degenerate d orbitals Fe's Mössbauer splittings were mostly 1.6 to 3 times too large."}, "notes": ["The gradients are for atoms at rest. Vzz is the tensor's principal value of largest size. A coupling is the size of eQVzz/h, for the isotope's tabulated quadrupole moment Q (Stone, IAEA, INDC(NDS)-0833, 2021). A site's number counts its element's sites in the structure's order.", "Spin–orbit coupling is left out, which can move the gradients at and beside Yb. In our tests it moved some heavy elements' by next to nothing, and Bi's in Bi₂Se₃ by over half.", "The gradients are those of the magnetic state, whose order, uneven filling of the orbitals or slight distortion can give a site a gradient or an asymmetry that the structure's symmetry forbids. Where it makes a site's atoms differ, the largest is given. An NQR line leaves out the hyperfine field of that order, which would split it.", "The remaining notes are on the crystal's structure and ground state.", "r²SCAN binds trivalent Yb too weakly, by about 0.6 eV for each Yb atom beyond its usual error, and divalent YbCl₂ by 0.4, in our tests against measurement. It also puts Yb's filled 4f levels too high, which narrows the gap of a compound of divalent Yb or closes it.", "Beside the open 4f shell of trivalent Ce, Eu or Yb, the gap in r²SCAN usually opens at the 4f levels, and was 4 to 8 times too narrow in our tests on five oxides.", "With spin–orbit coupling a gap in r²SCAN is usually too narrow, so it needn't be nearer the real one than the gap without.", "r²SCAN can choose the wrong magnetic order, or give one to a crystal that really has none."], "caution": "Some of these results are doubtful; see the notes after them.", "structure": {"cell": {"a": 5.884, "c": 7.486}, "sites": [["K", "1a", 0, 0, 0], ["K", "2d", "1/3", "2/3", 0.3182], ["Yb", "1b", 0, 0, 0.5], ["V", "2d", "1/3", "2/3", 0.7575], ["O", "2d", "1/3", "2/3", 0.9772], ["O", "6i", 0.1741, 0.8259, 0.6755]], "relaxed_in": "r²SCAN", "starting_structure": "a calculated one from the Materials Project"}, "values": {"sites": {"K1": {"Vzz_1e21_V_per_m2": -1.43, "asymmetry": 0.0, "isotope": "39K", "quadrupole_coupling_size_MHz": 2.08, "highest_NQR_line_MHz": 1.04}, "K2": {"Vzz_1e21_V_per_m2": -0.68, "asymmetry": 0.0, "isotope": "39K", "quadrupole_coupling_size_MHz": 0.998, "highest_NQR_line_MHz": 0.499}, "Yb": {"Vzz_1e21_V_per_m2": null}, "V": {"Vzz_1e21_V_per_m2": -2.71, "asymmetry": 0.0, "Vzz_axis": "along c (towards a neighbouring O)", "isotope": "51V", "quadrupole_coupling_size_MHz": 3.41, "highest_NQR_line_MHz": 0.731}, "O1": {"Vzz_1e21_V_per_m2": 0.34, "asymmetry": 0.0, "isotope": "17O", "quadrupole_coupling_size_MHz": 0.209, "highest_NQR_line_MHz": 0.063}, "O2": {"Vzz_1e21_V_per_m2": 1.96, "asymmetry": 0.9, "isotope": "17O", "quadrupole_coupling_size_MHz": 1.22, "highest_NQR_line_MHz": 0.327}}}, "ground_state": {"method": "r²SCAN", "program": "dft", "energy_above_hull_meV_per_atom": 0, "magnetic_order": "ferromagnetic", "kind_of_order_is_decided_in_this_method": false}, "notes_on_the_results": {"notes": ["In 10²¹ V/m², Vzz comes out as −5.69 (asymmetry 0.00) at Yb. That isn't given as a value, since the f shell may be partly filled, and this calculation can't be relied on for which of its orbitals are filled.", "By Löwdin's projections, V's d orbitals hold 3.31 electrons, and dxy + dx²−y² − (dxz + dyz)/2 − dz² is −0.16, with z along the axis of Vzz. These counts move charge from anions to cations, so they compare only between sites with like neighbours, and to about 0.03 electron. A positive imbalance makes Vzz more positive, but uneven p orbitals, which aren't counted, often outweigh it.", "Where the asymmetry is near 1, Vzz's sign and axis say little.", "The remaining notes are on the crystal's structure and ground state.", "The magnetic order is undecided, since the runs disagree on how the lowest states rank.", "The magnetic order is in doubt, since the runs that ranked the orders may have filled the orbitals differently.", "An earlier run with moments ended about 22 meV per atom below the ground state that is given, in a state of the electrons that the final runs didn't find again. So the crystal's energy is probably too high by about that, and the differences between its magnetic orders are in doubt."]}, "run_times": {"this_property": ["r²SCAN single point with electric field gradients (14 atoms, 48 k-points, spin-polarised): 23 s on 4 vCPUs (AMD EPYC).", "r²SCAN single point (14 atoms, 48 k-points, spin-polarised): 34 s on 4 vCPUs (AMD EPYC).", "Together these used 3.8 vCPU-minutes."]}}